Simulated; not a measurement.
{"formula": "Rb2LiPbBr5", "space_group": "Cmc2_1", "property": "orbital make-up of the electronic states", "method": {"name": "r²SCAN+rVV10, with Löwdin's projections of the states", "program": "our DFT code", "known_error": "In our tests on 61 crystals, our DFT code and VASP agreed within 0.05 eV on a centre and 1 point on a share nine times in ten, but another choice of orbitals often changes a share by 10 to 60% of itself, and typically moves a centre by 0.1 eV, or by 0.3 for an early metal's d and 0.7 for a metal's p."}, "notes": ["Our DFT code projects the states on free atoms' orbitals, made orthogonal by Löwdin's method, and our own script averages over energy, so counts and shares are approximate.", "A shell's centre is the mean energy of the middle 80% of its filled states, over all its element's atoms, and its marks are the means around their 10% and 90% points. Its count includes its share of the bonds, so a formally empty shell has one too.", "Energies are from the valence-band top, and states are counted down to −17 eV. A shell may have gaps between its marks, so its centre is a mean and needn't be a level. Weight in a distant band can pull a mark far out, and the centre too.", "The shares of the highest filled and the lowest empty state are means over any states that are degenerate with them. Those within 0.3 eV can differ, since a flatter band nearby can outweigh that state.", "The rest of the states lies in shells that aren't named, such as most elements' outer s, or in no orbital, as between the atoms. Most metals' empty p shells aren't projected on, so their neighbours' counts and shares take in part of that weight.", "These states are calculated without spin–orbit coupling, which would split Br 4p, Pb 6p and Rb 4p.", "The remaining notes are on the crystal's structure and ground state.", "Without spin–orbit coupling, the gap in r²SCAN+rVV10 of a halide of Tl or Pb is typically about 10% too narrow.", "With spin–orbit coupling a gap in r²SCAN+rVV10 is usually too narrow, so it needn't be nearer the real one than the gap without."], "caution": "The crystal's structure or ground state is in some doubt; see the notes after the results.", "values": {"filled_shells": {"Rb 4p": {"electrons_per_atom": 6.0, "centre_eV": -9.16, "lower_mark_eV": -9.2, "upper_mark_eV": -9.1}, "Pb 6s": {"electrons_per_atom": 2.0, "centre_eV": -6.33, "lower_mark_eV": -7.4, "upper_mark_eV": -0.4}, "Pb 6p": {"electrons_per_atom": 1.4, "centre_eV": null, "lower_mark_eV": null, "upper_mark_eV": -1.8}, "Br 4p": {"electrons_per_atom": 5.6, "centre_eV": -1.27, "lower_mark_eV": -2.4, "upper_mark_eV": -0.4}}, "shares_within_0.3_eV_of_the_valence_band_top_percent": {"Br 4p": 85, "Pb 6s": 14, "the rest": 1}, "shares_within_0.3_eV_of_the_conduction_band_bottom_percent": {"Pb 6p": 76, "Br 4p": 11, "the rest": 13}, "shares_of_the_highest_filled_state_percent": {"Br 4p": 83, "Pb 6s": 16, "the rest": 1}, "shares_of_the_lowest_empty_state_percent": {"Pb 6p": 75, "Br 4p": 8, "the rest": 16}}, "structure": {"cell": {"a": 4.516, "b": 19.106, "c": 13.858}, "sites": [["Rb", "4a", 0, 0.1072, 0], ["Rb", "4a", 0, 0.1274, 0.3585], ["Li", "4a", 0, 0.4539, 0.2578], ["Pb", "4a", 0, 0.1984, 0.662], ["Br", "4a", 0, 0.037, 0.6728], ["Br", "4a", 0, 0.2905, 0.0157], ["Br", "4a", 0, 0.3157, 0.3126], ["Br", "4a", 0, 0.3507, 0.6775], ["Br", "4a", 0, 0.4931, 0.9176]], "relaxed_in": "r²SCAN+rVV10", "starting_structure": "a calculated one from the Alexandria database"}, "ground_state": {"method": "r²SCAN+rVV10", "program": "our DFT code", "energy_above_hull_meV_per_atom": 8, "magnetic_order": "none"}, "notes_on_the_results": {"notes": ["Part of Pb 6p lies far down, among the s bands, which pull its lower mark down to −13.4 eV, and can pull its centre too, which comes out at −3.43 eV, so neither is given as a value.", "The highest energy at which Rb 4p holds most of the states is −9.01 eV, and the next band begins 1.85 eV above that.", "The remaining notes are on the crystal's structure and ground state.", "The crystal's relaxation moved far from the starting structure."]}, "run_times": {"this_property": ["Our DFT code, r²SCAN+rVV10 single point with density of states (18 atoms, 108 k-points, 676-point k-mesh for the density of states): 2.3 min on 16 vCPUs (Intel Xeon)."]}}